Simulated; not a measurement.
{"material": "amorphous Hf₀.₆Zr₀.₄O₂ on Ge", "family": "amorphous insulators on silicon, germanium and other cubic channels", "design": {"channel": "Ge", "host": "Hf", "guest": "Zr", "share": 0.4, "nitrogen": 0}, "what": "one cell of amorphous Hf₀.₆Zr₀.₄O₂", "formula": "Hf20Zr13O66", "method": "Quenched from the melt with the learned potential PET-MAD, which also gave the vibrations, and relaxed with its cell in r²SCAN (our DFT code). The gap with vibrations is from one snapshot, so its difference from the gap at rest is noisy. A gap is at Γ. It passes over one filled level for every 20 anions, and up to as many empty ones that are spread over fewer than ten atoms. The optical permittivity is from r²SCAN in VASP.", "check_against_measurements": {"summary": "This method failed its check, against internal photoemission from one group on 12 channels and photoemission from seven groups on silicon. Between channels, a change in the insulator's conduction edge over the channel's valence edge was 0.68 eV off (root mean square), where 0.5 was allowed and predicting no change gives 0.70. A change of insulator was 0.69 eV off for electrons, against 0.64, and 0.87 for holes, against 0.92. Without silica, both were about twice as far off as predicting no change. Against internal photoemission, the conduction edges of insulators other than silica lay 0.5 eV too low on silicon, on average, and 0.5 eV too high on germanium. Barriers for holes were 0.7 eV too high on average, and Al₂O₃'s and HfO₂'s on silicon 0.9 to 2.3 eV too high. Nine of the alloy channels weren't compared, SiGe among them. The channel's gap, which the barrier for electrons subtracts, is unchecked, as are the density, the permittivity and the bonds.", "properties": {}}, "caveats": ["By our own rule, a cell is partly crystallised if its cations' strongest Bragg peak is over half a perfect crystal's. Glassy ones have 0.15 to 0.4 of it, and some lie between.", "The hybrid's gaps of these glasses can miss those of real films by about 2 eV either way. Silica's is 9.9 eV against a measured 8.9 (Afanas'ev and Stesmans, 2000)."], "quench_ps": 13.8, "partly_crystallised": false, "density_g_cm3": 7.332, "optical_permittivity_zz": 4.141, "gap_ev": {"r2scan": 4.362, "hse06": 5.455, "dielectric_dependent_pbe0": 6.141, "dielectric_dependent_pbe0_with_vibrations": 6.104}, "cations": {"Hf": {"anions_around": 6.3, "median_bond_angstrom": 2.116}, "Zr": {"anions_around": 6.385, "median_bond_angstrom": 2.124}}, "largest_force_left_ev_angstrom": 0.039, "structure_from_learned_potential": {"lattice_angstrom": [[10.965, 0.0, 0.0], [0.0, 10.965, 0.0], [0.0, 0.0, 10.965]], "sites_fractional": [["O", 0.801, 0.9193, 0.0701], ["Hf", 0.5565, 0.1952, 0.8506], ["Hf", 0.4964, 0.5947, 0.2336], ["Hf", 0.9788, 0.279, 0.9475], ["O", 0.4425, 0.0324, 0.3594], ["O", 0.812, 0.4333, 0.5337], ["O", 0.3609, 0.11, 0.5902], ["Hf", 0.9569, 0.751, 0.6063], ["Hf", 0.9672, 0.0696, 0.7046], ["Zr", 0.9513, 0.4816, 0.186], ["O", 0.4083, 0.1591, 0.9426], ["O", 0.8435, 0.5984, 0.2861], ["Hf", 0.3814, 0.9846, 0.9529], ["Zr", 0.1213, 0.8369, 0.8399], ["O", 0.0811, 0.892, 0.6559], ["O", 0.2232, 0.3856, 0.674], ["O", 0.7609, 0.5119, 0.8281], ["O", 0.3585, 0.967, 0.148], ["Hf", 0.4248, 0.4463, 0.6883], ["O", 0.2593, 0.9525, 0.8075], ["Zr", 0.3878, 0.6338, 0.9486], ["Hf", 0.6351, 0.8029, 0.9783], ["O", 0.5781, 0.6286, 0.9026], ["O", 0.7881, 0.6781, 0.0278], ["O", 0.1, 0.0372, 0.1963], ["O", 0.4486, 0.8079, 0.9319], ["O", 0.8584, 0.4241, 0.0278], ["O", 0.3178, 0.675, 0.1149], ["O", 0.595, 0.7986, 0.6238], ["Hf", 0.803, 0.7584, 0.203], ["O", 0.4255, 0.318, 0.5701], ["O", 0.175, 0.4139, 0.4433], ["Zr", 0.1546, 0.5372, 0.7522], ["O", 0.459, 0.7624, 0.3377], ["O", 0.7038, 0.0743, 0.8745], ["O", 0.6523, 0.2873, 0.4455], ["O", 0.166, 0.7548, 0.3317], ["Hf", 0.2841, 0.091, 0.2694], ["O", 0.621, 0.1884, 0.6712], ["O", 0.5844, 0.572, 0.399], ["O", 0.5412, 0.379, 0.822], ["O", 0.1355, 0.8595, 0.023], ["Zr", 0.5082, 0.1683, 0.4819], ["O", 0.6025, 0.7428, 0.154], ["O", 0.9324, 0.8295, 0.4414], ["O", 0.5637, 0.9639, 0.0498], ["Hf", 0.7187, 0.4478, 0.3752], ["O", 0.6505, 0.0698, 0.2413], ["O", 0.0743, 0.1334, 0.9492], ["Hf", 0.5285, 0.9211, 0.2424], ["O", 0.1293, 0.2179, 0.353], ["O", 0.8704, 0.3469, 0.2938], ["Zr", 0.2349, 0.364, 0.2604], ["O", 0.9141, 0.0421, 0.3366], ["O", 0.8891, 0.1533, 0.0867], ["O", 0.469, 0.5043, 0.0605], ["O", 0.6438, 0.2654, 0.0074], ["O", 0.2899, 0.2323, 0.157], ["O", 0.9681, 0.9487, 0.8616], ["Hf", 0.6771, 0.6547, 0.7294], ["O", 0.7097, 0.8554, 0.3284], ["O", 0.8103, 0.6602, 0.6133], ["O", 0.5507, 0.5672, 0.6392], ["O", 0.3475, 0.8231, 0.5689], ["O", 0.3411, 0.5816, 0.5579], ["Hf", 0.0608, 0.9129, 0.3398], ["Zr", 0.7062, 0.0929, 0.0721], ["Zr", 0.9766, 0.1997, 0.2605], ["Zr", 0.6388, 0.4535, 0.9963], ["O", 0.9944, 0.6864, 0.7907], ["Hf", 0.2559, 0.9668, 0.6089], ["O", 0.0382, 0.4436, 0.8609], ["O", 0.2194, 0.6842, 0.858], ["Hf", 0.2093, 0.5893, 0.4315], ["O", 0.9799, 0.8242, 0.1893], ["Hf", 0.9047, 0.5791, 0.9162], ["O", 0.1212, 0.1312, 0.6315], ["Hf", 0.4788, 0.7079, 0.5149], ["O", 0.198, 0.9939, 0.4251], ["O", 0.3262, 0.5019, 0.8322], ["Hf", 0.9883, 0.9849, 0.0437], ["O", 0.094, 0.6241, 0.5797], ["O", 0.8684, 0.1451, 0.5547], ["O", 0.6481, 0.4741, 0.1915], ["O", 0.7163, 0.8183, 0.8175], ["O", 0.4974, 0.0049, 0.7952], ["O", 0.119, 0.5389, 0.2532], ["Zr", 0.7895, 0.9713, 0.4521], ["O", 0.6284, 0.0179, 0.5217], ["O", 0.8981, 0.2308, 0.7806], ["O", 0.0229, 0.6105, 0.0581], ["Zr", 0.2348, 0.2593, 0.5395], ["Zr", 0.648, 0.9655, 0.71], ["Hf", 0.146, 0.7103, 0.1511], ["O", 0.3477, 0.5117, 0.3062], ["O", 0.06, 0.329, 0.1375], ["O", 0.3496, 0.24, 0.3789], ["O", 0.8417, 0.933, 0.6354], ["Zr", 0.7739, 0.283, 0.6168]]}, "structure_after_r2scan": {"lattice_angstrom": [[11.084, 0.084, -0.141], [0.084, 10.936, 0.232], [-0.141, 0.232, 10.866]], "sites_fractional": [["O", 0.8017, 0.9199, 0.0736], ["Hf", 0.5578, 0.1964, 0.8503], ["Hf", 0.4929, 0.5943, 0.2316], ["Hf", 0.9767, 0.2782, 0.9467], ["O", 0.4484, 0.039, 0.3536], ["O", 0.8134, 0.4345, 0.534], ["O", 0.3626, 0.0998, 0.5862], ["Hf", 0.9505, 0.7535, 0.6068], ["Hf", 0.9686, 0.0681, 0.6934], ["Zr", 0.9523, 0.4791, 0.1869], ["O", 0.403, 0.1638, 0.925], ["O", 0.8461, 0.5933, 0.2869], ["Hf", 0.3787, 0.9895, 0.9521], ["Zr", 0.1182, 0.8363, 0.842], ["O", 0.0787, 0.893, 0.6542], ["O", 0.2227, 0.3878, 0.6783], ["O", 0.7554, 0.5154, 0.8333], ["O", 0.3563, 0.9718, 0.1461], ["Hf", 0.4247, 0.451, 0.6847], ["O", 0.2585, 0.9473, 0.8085], ["Zr", 0.3866, 0.6384, 0.9483], ["Hf", 0.6304, 0.8086, 0.977], ["O", 0.5747, 0.6362, 0.9], ["O", 0.7867, 0.6798, 0.0282], ["O", 0.1001, 0.0356, 0.1976], ["O", 0.4447, 0.8123, 0.9419], ["O", 0.858, 0.4248, 0.0295], ["O", 0.3188, 0.6734, 0.1165], ["O", 0.5917, 0.805, 0.619], ["Hf", 0.8038, 0.7569, 0.2029], ["O", 0.4237, 0.3102, 0.5848], ["O", 0.1731, 0.4091, 0.4433], ["Zr", 0.1528, 0.5363, 0.7559], ["O", 0.4562, 0.7656, 0.3324], ["O", 0.7047, 0.0767, 0.8828], ["O", 0.648, 0.2933, 0.4461], ["O", 0.1694, 0.75, 0.3276], ["Hf", 0.2837, 0.0902, 0.2703], ["O", 0.6232, 0.1829, 0.672], ["O", 0.5857, 0.5719, 0.396], ["O", 0.5447, 0.3821, 0.8207], ["O", 0.136, 0.8634, 0.0243], ["Zr", 0.5074, 0.1725, 0.4833], ["O", 0.605, 0.7431, 0.1534], ["O", 0.9298, 0.8231, 0.4341], ["O", 0.5629, 0.9715, 0.0555], ["Hf", 0.7206, 0.4505, 0.3718], ["O", 0.6676, 0.058, 0.2546], ["O", 0.0765, 0.1357, 0.955], ["Hf", 0.5287, 0.9217, 0.243], ["O", 0.1357, 0.2116, 0.3539], ["O", 0.874, 0.3432, 0.2969], ["Zr", 0.2378, 0.3642, 0.2616], ["O", 0.9188, 0.0403, 0.3381], ["O", 0.8902, 0.1543, 0.0854], ["O", 0.469, 0.5049, 0.059], ["O", 0.6411, 0.2641, 0.0118], ["O", 0.2912, 0.2347, 0.157], ["O", 0.9699, 0.9541, 0.86], ["Hf", 0.672, 0.6606, 0.7294], ["O", 0.7066, 0.8412, 0.3328], ["O", 0.8085, 0.6612, 0.6198], ["O", 0.5517, 0.5698, 0.6362], ["O", 0.3468, 0.8153, 0.5784], ["O", 0.3445, 0.5795, 0.5475], ["Hf", 0.0611, 0.906, 0.3386], ["Zr", 0.7104, 0.0919, 0.077], ["Zr", 0.9818, 0.1984, 0.2623], ["Zr", 0.638, 0.4538, 0.9949], ["O", 0.9935, 0.6905, 0.792], ["Hf", 0.256, 0.9614, 0.6088], ["O", 0.0343, 0.4445, 0.8624], ["O", 0.208, 0.6777, 0.8769], ["Hf", 0.2038, 0.5853, 0.4324], ["O", 0.9818, 0.8213, 0.187], ["Hf", 0.9006, 0.5826, 0.9159], ["O", 0.124, 0.1304, 0.63], ["Hf", 0.477, 0.711, 0.5122], ["O", 0.2, 0.9818, 0.4243], ["O", 0.3316, 0.5156, 0.8221], ["Hf", 0.9895, 0.9859, 0.0436], ["O", 0.0947, 0.6255, 0.5815], ["O", 0.8682, 0.1498, 0.5488], ["O", 0.6487, 0.4738, 0.1897], ["O", 0.7166, 0.8203, 0.8179], ["O", 0.5054, 0.9987, 0.8016], ["O", 0.1199, 0.5372, 0.2522], ["Zr", 0.7816, 0.9708, 0.4357], ["O", 0.6305, 0.0234, 0.517], ["O", 0.8992, 0.2268, 0.7764], ["O", 0.0186, 0.6124, 0.0569], ["Zr", 0.2386, 0.2584, 0.5477], ["Zr", 0.6496, 0.9698, 0.7071], ["Hf", 0.1466, 0.707, 0.1468], ["O", 0.349, 0.5089, 0.3057], ["O", 0.0596, 0.3295, 0.1386], ["O", 0.3497, 0.2442, 0.3831], ["O", 0.8419, 0.9309, 0.6274], ["Zr", 0.7745, 0.2821, 0.6162]]}, "run_times": ["r²SCAN and HSE06 on the channel's crystal in our DFT code (8 atoms): 44 s on 16 vCPUs (Intel Xeon).", "melt, quench and vibrations of the glass with PET-MAD, 6 runs (99 atoms): 1,323 to 3,395 s each on 4 vCPUs (AMD EPYC, Intel Xeon).", "r²SCAN relaxation of the glass in our DFT code, 6 runs (99 atoms): 97 to 280 s each on 16 vCPUs (AMD EPYC, Intel Xeon).", "levels of the glass in our DFT code, once with HSE06 and twice with dielectric-dependent PBE0, 6 runs (99 atoms): 339 to 911 s each on 16 vCPUs (AMD EPYC, Intel Xeon).", "melt and quench of the insulator on the channel with PET-MAD, 10 runs (224 atoms): 1,032 to 2,137 s each on 16 vCPUs (AMD EPYC).", "r²SCAN relaxation of the stack in our DFT code, 10 runs (224 atoms): 216 to 838 s each on 16 vCPUs (AMD EPYC, Intel Xeon)."]}